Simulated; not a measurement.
{"formula": "Nb2CAs", "space_group": "P6_3/mmc", "property": "relaxed structure and ground state", "method": {"name": "vdW-DF-cx", "program": "VASP 6.6.1", "in_general": "The crystal is relaxed with density functional theory in VASP, a plane-wave PAW code, using vdW-DF-cx, a nonlocal van der Waals functional, with spin. DFT starts from a learned potential's guess (PET-MAD or PET-OMat) where that lies near the starting structure, and from the starting structure too where the guess goes far. A few collinear magnetic orders are tried wherever a moment survives, and the relaxation keeps the starting symmetry unless such an order lowers it. All this is at 0 K, for perfectly ordered crystals, without zero-point energy, spin–orbit coupling or a Hubbard U. VASP gives the energies, forces and stresses, and our own optimiser moves the atoms and the cell, with the stress corrected for the finite cutoff."}, "values": {"volume_Å3_per_atom": 14.13, "density_g_per_cm3": 8.01, "formation_energy_eV_per_atom": -0.749, "band_gap_eV": 0.0, "magnetic_order": "none"}, "structure": {"cell": {"a": 3.311, "c": 11.902}, "sites": [["Nb", "4f", "1/3", "2/3", 0.5944], ["C", "2a", 0, 0, 0], ["As", "2c", "1/3", "2/3", 0.25]], "relaxed_in": "vdW-DF-cx", "starting_structure": "a calculated one from the Materials Project", "before_relaxation": {"space_group": "P6_3/mmc", "cell": {"a": 3.357, "c": 11.932}, "sites": [["Nb", "4f", "1/3", "2/3", 0.5947], ["C", "2a", 0, 0, 0], ["As", "2c", "1/3", "2/3", 0.25]]}}, "notes_on_the_results": {"notes": ["Relaxed Nb₂CAs: space group P6_3/mmc, 8 atoms in the primitive cell, 14.13 Å³ per atom, 8.01 g/cm³", "Neighbours: Nb has 3 C at 2.22 Å, 3 As at 2.66 Å and 9 Nb (3 at 2.95 and 6 at 3.31 Å) [NbC₃As₃ octahedron, angles 77 to 97°]. C has 6 Nb at 2.22 Å. As has 6 Nb at 2.66 Å.", "Formation energy: −0.749 eV per atom, from bcc Nb (space group Im-3m), graphite (space group P6_3/mmc) and grey As (space group R-3m).", "Magnetism: no moments. No lower state came from starting with parallel spins.", "Band gap (vdW-DF-cx): none, so it is a metal. The density of states at the Fermi level, averaged over about 0.1 eV, is 0.38 per eV per atom."]}, "run_times": {"this_calculation": ["VASP, vdW-DF-cx single point, 4 runs (8 atoms): from 36 s (300 k-points, light settings) to 65 s (300 k-points, spin-polarised, light settings) on 16 vCPUs, summing to 3.1 min.", "The learned potential PET-OMat, finite-difference Hessian to precondition DFT's relaxation (8 atoms): 12 s on 4 vCPUs (AMD EPYC).", "VASP, vdW-DF-cx relaxation (8 atoms, 243 k-points, 3 steps): 67 s on 16 vCPUs (AMD EPYC).", "VASP, vdW-DF-cx single point with band energies (8 atoms, 576 k-points, bands at 108 k-points): 87 s on 16 vCPUs (AMD EPYC).", "Together these used 92 vCPU-minutes."]}}